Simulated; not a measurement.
{"formula": "MgGeO3", "space_group": "C2/c", "property": "shifts of the vibrations at Γ with pressure", "method": {"name": "harmonic modes at Γ, from force constants by perturbation theory in r²SCAN, in cells with 2% less and more volume, with the shape and atoms relaxed", "program": "The DFT code, with our own scripts for the modes and their slopes", "known_error": "In our tests on 14 insulators without moments, half of 62 measured slopes, all under 10 cm⁻¹ per GPa, were met within 0.4, and nine in ten within 1.1."}, "notes": ["A Grüneisen parameter is −d ln ν/d ln V, and a slope is that times the frequency over the bulk modulus, both at zero pressure and 0 K.", "In our tests, two codes' Grüneisen parameters differed by up to 0.15 for lines above 170 cm⁻¹, and mostly by up to 0.4 for those from 90 to 150, and none under 90 was compared. For a line near 90 cm⁻¹ that pressure softens fast, they were −5.9 and −4.4.", "Polar modes are taken at their transverse frequencies.", "The cell's angles change too, so the axes' changes needn't add up to the volume's.", "The remaining notes are on the crystal's structure and ground state.", "The gap in r²SCAN is typically 20 to 30% too narrow, by our tests."], "values": {"highest_mode_slope_cm-1_per_GPa": 4.7, "highest_mode_gruneisen_parameter": 0.68, "least_gruneisen_parameter_of_modes_from_50_cm-1": 0.04, "modes": [{"frequency_cm-1": 120, "symmetry": "Bg", "allowed_in": "Raman", "gruneisen_parameter": 0.1, "slope_cm-1_per_GPa": 0.1, "kinetic_energy_and_motion": "Ge 69%, O 21%"}, {"frequency_cm-1": 121, "symmetry": "Ag", "allowed_in": "Raman", "gruneisen_parameter": 1.0, "slope_cm-1_per_GPa": 1.0, "kinetic_energy_and_motion": "Ge 78%, O 22%"}, {"frequency_cm-1": 172, "symmetry": "Ag", "allowed_in": "Raman", "gruneisen_parameter": 0.87, "slope_cm-1_per_GPa": 1.2, "kinetic_energy_and_motion": "Ge 61%, O 26%"}, {"frequency_cm-1": 187, "symmetry": "Bg", "allowed_in": "Raman", "gruneisen_parameter": 0.39, "slope_cm-1_per_GPa": 0.6, "kinetic_energy_and_motion": "Ge 61%, O 23%, Mg 16%"}, {"frequency_cm-1": 191, "symmetry": "Bu", "allowed_in": "infrared", "gruneisen_parameter": 0.04, "slope_cm-1_per_GPa": 0.1, "kinetic_energy_and_motion": "Ge 56%, Mg 23%, O 21%"}, {"frequency_cm-1": 197, "symmetry": "Ag", "allowed_in": "Raman", "gruneisen_parameter": 0.18, "slope_cm-1_per_GPa": 0.3, "kinetic_energy_and_motion": "Ge 52%, O 30%, Mg 18%"}, {"frequency_cm-1": 203, "symmetry": "Bu", "allowed_in": "infrared", "gruneisen_parameter": 0.35, "slope_cm-1_per_GPa": 0.6, "kinetic_energy_and_motion": "Mg 35%, O 35%, Ge 30%"}, {"frequency_cm-1": 204, "symmetry": "Au", "allowed_in": "infrared", "gruneisen_parameter": 0.33, "slope_cm-1_per_GPa": 0.6, "kinetic_energy_and_motion": "Ge 62%, O 27%"}, {"frequency_cm-1": 213, "symmetry": "Bg", "allowed_in": "Raman", "gruneisen_parameter": 0.96, "slope_cm-1_per_GPa": 1.6, "kinetic_energy_and_motion": "O 66%, Mg 30%"}, {"frequency_cm-1": 217, "symmetry": "Bg", "allowed_in": "Raman", "gruneisen_parameter": 1.96, "slope_cm-1_per_GPa": 3.4, "kinetic_energy_and_motion": "Mg 52%, O 30%, Ge 18%"}, {"frequency_cm-1": 225, "symmetry": "Bu", "allowed_in": "infrared", "gruneisen_parameter": 0.53, "slope_cm-1_per_GPa": 1.0, "kinetic_energy_and_motion": "O 76%, Mg 21%"}, {"frequency_cm-1": 251, "symmetry": "Au", "allowed_in": "infrared", "gruneisen_parameter": 0.84, "slope_cm-1_per_GPa": 1.7, "kinetic_energy_and_motion": "O 59%, Mg 27%"}, {"frequency_cm-1": 265, "symmetry": "Bg", "allowed_in": "Raman", "gruneisen_parameter": 1.51, "slope_cm-1_per_GPa": 3.2, "kinetic_energy_and_motion": "Mg 59%, Ge 21%, O 19%"}, {"frequency_cm-1": 274, "symmetry": "Au", "allowed_in": "infrared", "gruneisen_parameter": 1.71, "slope_cm-1_per_GPa": 3.8, "kinetic_energy_and_motion": "Ge 39%, O 35%, Mg 25%"}, {"frequency_cm-1": 275, "symmetry": "Bu", "allowed_in": "infrared", "gruneisen_parameter": 0.43, "slope_cm-1_per_GPa": 0.9, "kinetic_energy_and_motion": "O 74%, Mg 19%"}, {"frequency_cm-1": 280, "symmetry": "Ag", "allowed_in": "Raman", "gruneisen_parameter": 1.08, "slope_cm-1_per_GPa": 2.4, "kinetic_energy_and_motion": "O 72%, Mg 17%"}, {"frequency_cm-1": 285, "symmetry": "Au", "allowed_in": "infrared", "gruneisen_parameter": 0.52, "slope_cm-1_per_GPa": 1.2, "kinetic_energy_and_motion": "Ge 48%, O 40%"}, {"frequency_cm-1": 285, "symmetry": "Bg", "allowed_in": "Raman", "gruneisen_parameter": 0.98, "slope_cm-1_per_GPa": 2.2, "kinetic_energy_and_motion": "O 46%, Ge 32%, Mg 21%"}, {"frequency_cm-1": 294, "symmetry": "Ag", "allowed_in": "Raman", "gruneisen_parameter": 2.13, "slope_cm-1_per_GPa": 5.0, "kinetic_energy_and_motion": "Mg 54%, O 32%"}, {"frequency_cm-1": 296, "symmetry": "Bu", "allowed_in": "infrared", "gruneisen_parameter": 2.51, "slope_cm-1_per_GPa": 6.0, "kinetic_energy_and_motion": "Mg 60%, Ge 21%, O 19%"}, {"frequency_cm-1": 329, "symmetry": "Bg", "allowed_in": "Raman", "gruneisen_parameter": 1.97, "slope_cm-1_per_GPa": 5.2, "kinetic_energy_and_motion": "O 55%, Mg 34%"}, {"frequency_cm-1": 332, "symmetry": "Au", "allowed_in": "infrared", "gruneisen_parameter": 0.76, "slope_cm-1_per_GPa": 2.0, "kinetic_energy_and_motion": "O 86%"}, {"frequency_cm-1": 336, "symmetry": "Ag", "allowed_in": "Raman", "gruneisen_parameter": 1.77, "slope_cm-1_per_GPa": 4.8, "kinetic_energy_and_motion": "O 53%, Mg 37%"}, {"frequency_cm-1": 340, "symmetry": "Bu", "allowed_in": "infrared", "gruneisen_parameter": 1.09, "slope_cm-1_per_GPa": 3.0, "kinetic_energy_and_motion": "O 52%, Mg 46%"}, {"frequency_cm-1": 345, "symmetry": "Au", "allowed_in": "infrared", "gruneisen_parameter": 1.25, "slope_cm-1_per_GPa": 3.5, "kinetic_energy_and_motion": "Mg 61%, O 25%"}, {"frequency_cm-1": 347, "symmetry": "Bg", "allowed_in": "Raman", "gruneisen_parameter": 1.17, "slope_cm-1_per_GPa": 3.3, "kinetic_energy_and_motion": "O 66%, Mg 28%"}, {"frequency_cm-1": 359, "symmetry": "Ag", "allowed_in": "Raman", "gruneisen_parameter": 1.26, "slope_cm-1_per_GPa": 3.6, "kinetic_energy_and_motion": "O 61%, Mg 35%"}, {"frequency_cm-1": 379, "symmetry": "Bu", "allowed_in": "infrared", "gruneisen_parameter": 1.81, "slope_cm-1_per_GPa": 5.5, "kinetic_energy_and_motion": "O 55%, Mg 41%"}, {"frequency_cm-1": 394, "symmetry": "Au", "allowed_in": "infrared", "gruneisen_parameter": 1.56, "slope_cm-1_per_GPa": 5.0, "kinetic_energy_and_motion": "O 75%, Mg 18%"}, {"frequency_cm-1": 403, "symmetry": "Ag", "allowed_in": "Raman", "gruneisen_parameter": 1.21, "slope_cm-1_per_GPa": 3.9, "kinetic_energy_and_motion": "O 87%"}, {"frequency_cm-1": 404, "symmetry": "Bg", "allowed_in": "Raman", "gruneisen_parameter": 1.0, "slope_cm-1_per_GPa": 3.2, "kinetic_energy_and_motion": "O 60%, Mg 37%"}, {"frequency_cm-1": 411, "symmetry": "Ag", "allowed_in": "Raman", "gruneisen_parameter": 0.99, "slope_cm-1_per_GPa": 3.3, "kinetic_energy_and_motion": "O 87%"}, {"frequency_cm-1": 413, "symmetry": "Bu", "allowed_in": "infrared", "gruneisen_parameter": 1.21, "slope_cm-1_per_GPa": 4.0, "kinetic_energy_and_motion": "O 58%, Mg 40%"}, {"frequency_cm-1": 418, "symmetry": "Bu", "allowed_in": "infrared", "gruneisen_parameter": 1.13, "slope_cm-1_per_GPa": 3.8, "kinetic_energy_and_motion": "O 50%, Mg 39%"}, {"frequency_cm-1": 428, "symmetry": "Au", "allowed_in": "infrared", "gruneisen_parameter": 1.26, "slope_cm-1_per_GPa": 4.3, "kinetic_energy_and_motion": "O 66%, Ge 17%, Mg 17%"}, {"frequency_cm-1": 440, "symmetry": "Bg", "allowed_in": "Raman", "gruneisen_parameter": 1.24, "slope_cm-1_per_GPa": 4.4, "kinetic_energy_and_motion": "O 49%, Mg 48%"}, {"frequency_cm-1": 464, "symmetry": "Bg", "allowed_in": "Raman", "gruneisen_parameter": 0.8, "slope_cm-1_per_GPa": 3.0, "kinetic_energy_and_motion": "Mg 46%, O 37%, Ge 17%"}, {"frequency_cm-1": 469, "symmetry": "Bu", "allowed_in": "infrared", "gruneisen_parameter": 0.9, "slope_cm-1_per_GPa": 3.4, "kinetic_energy_and_motion": "O 54%, Mg 38%"}, {"frequency_cm-1": 469, "symmetry": "Ag", "allowed_in": "Raman", "gruneisen_parameter": 1.3, "slope_cm-1_per_GPa": 4.9, "kinetic_energy_and_motion": "O 81%"}, {"frequency_cm-1": 475, "symmetry": "Au", "allowed_in": "infrared", "gruneisen_parameter": 0.91, "slope_cm-1_per_GPa": 3.5, "kinetic_energy_and_motion": "O 97%"}, {"frequency_cm-1": 487, "symmetry": "Bg", "allowed_in": "Raman", "gruneisen_parameter": 1.06, "slope_cm-1_per_GPa": 4.1, "kinetic_energy_and_motion": "O 81%"}, {"frequency_cm-1": 550, "symmetry": "Bu", "allowed_in": "infrared", "gruneisen_parameter": 1.09, "slope_cm-1_per_GPa": 4.8, "kinetic_energy_and_motion": "O 78%, Ge 19%; stretches Ge–O"}, {"frequency_cm-1": 574, "symmetry": "Ag", "allowed_in": "Raman", "gruneisen_parameter": 1.04, "slope_cm-1_per_GPa": 4.8, "kinetic_energy_and_motion": "O 83%"}, {"frequency_cm-1": 590, "symmetry": "Bg", "allowed_in": "Raman", "gruneisen_parameter": 1.01, "slope_cm-1_per_GPa": 4.8, "kinetic_energy_and_motion": "O 80%, Ge 18%; stretches Ge–O"}, {"frequency_cm-1": 599, "symmetry": "Au", "allowed_in": "infrared", "gruneisen_parameter": 1.23, "slope_cm-1_per_GPa": 5.9, "kinetic_energy_and_motion": "O 86%; stretches Ge–O"}, {"frequency_cm-1": 689, "symmetry": "Ag", "allowed_in": "Raman", "gruneisen_parameter": 0.51, "slope_cm-1_per_GPa": 2.8, "kinetic_energy_and_motion": "O 92%; stretches Ge–O"}, {"frequency_cm-1": 690, "symmetry": "Bu", "allowed_in": "infrared", "gruneisen_parameter": 0.51, "slope_cm-1_per_GPa": 2.9, "kinetic_energy_and_motion": "O 92%; stretches Ge–O"}, {"frequency_cm-1": 720, "symmetry": "Bg", "allowed_in": "Raman", "gruneisen_parameter": 0.74, "slope_cm-1_per_GPa": 4.3, "kinetic_energy_and_motion": "O 86%; stretches Ge–O"}, {"frequency_cm-1": 725, "symmetry": "Au", "allowed_in": "infrared", "gruneisen_parameter": 0.75, "slope_cm-1_per_GPa": 4.4, "kinetic_energy_and_motion": "O 89%; stretches Ge–O"}, {"frequency_cm-1": 752, "symmetry": "Bu", "allowed_in": "infrared", "gruneisen_parameter": 0.91, "slope_cm-1_per_GPa": 5.5, "kinetic_energy_and_motion": "O 84%, Ge 16%; stretches Ge–O"}, {"frequency_cm-1": 785, "symmetry": "Bg", "allowed_in": "Raman", "gruneisen_parameter": 0.67, "slope_cm-1_per_GPa": 4.2, "kinetic_energy_and_motion": "O 94%; stretches Ge–O"}, {"frequency_cm-1": 787, "symmetry": "Au", "allowed_in": "infrared", "gruneisen_parameter": 0.63, "slope_cm-1_per_GPa": 4.0, "kinetic_energy_and_motion": "O 98%; stretches Ge–O"}, {"frequency_cm-1": 806, "symmetry": "Ag", "allowed_in": "Raman", "gruneisen_parameter": 0.84, "slope_cm-1_per_GPa": 5.4, "kinetic_energy_and_motion": "O 81%, Ge 19%; stretches Ge–O"}, {"frequency_cm-1": 843, "symmetry": "Bg", "allowed_in": "Raman", "gruneisen_parameter": 0.71, "slope_cm-1_per_GPa": 4.8, "kinetic_energy_and_motion": "O 86%; stretches Ge–O"}, {"frequency_cm-1": 851, "symmetry": "Ag", "allowed_in": "Raman", "gruneisen_parameter": 0.71, "slope_cm-1_per_GPa": 4.9, "kinetic_energy_and_motion": "O 92%; stretches Ge–O"}, {"frequency_cm-1": 852, "symmetry": "Bu", "allowed_in": "infrared", "gruneisen_parameter": 0.7, "slope_cm-1_per_GPa": 4.8, "kinetic_energy_and_motion": "O 88%; stretches Ge–O"}, {"frequency_cm-1": 858, "symmetry": "Au", "allowed_in": "infrared", "gruneisen_parameter": 0.68, "slope_cm-1_per_GPa": 4.7, "kinetic_energy_and_motion": "O 84%, Ge 16%; stretches Ge–O"}], "bulk_modulus_GPa": 124, "percent_change_of_axes_for_1_percent_of_volume": {"a": 0.36, "b": 0.42, "c": 0.28}}, "measured": ["Measured: bulk modulus 131 GPa (high-clinoenstatite, elastic wave velocity).", "Measured: bulk modulus 127 GPa (high-clinoenstatite, powder, 298 K, Birch-Murnaghan fit with K' fixed at 4, high-pressure XRD)."], "structure": {"cell": {"a": 9.604, "b": 8.931, "c": 5.163, "beta": 100.84}, "sites": [["Mg", "4e", 0, 0.0926, 0.25], ["Mg", "4e", 0, 0.7305, 0.25], ["Ge", "8f", 0.1997, 0.4052, 0.29], ["O", "8f", 0.116, 0.0904, 0.6309], ["O", "8f", 0.1172, 0.2566, 0.1182], ["O", "8f", 0.1389, 0.4302, 0.5981]], "relaxed_in": "r²SCAN", "starting_structure": "a measured one from the Crystallography Open Database"}, "ground_state": {"method": "r²SCAN", "program": "dft", "energy_above_hull_meV_per_atom": 0, "magnetic_order": "none"}, "notes_on_the_results": {"notes": ["A separate calculation of its harmonic spectrum, by frozen waves, found no imaginary mode at its own wavevectors."]}, "run_times": {"this_property": ["r²SCAN relaxation in a fixed cell, 7 runs (20 atoms, 196 k-points): from 11 s (2 steps) to 24 s (4 steps) on 16 vCPUs (AMD EPYC), summing to 1.9 min.", "r²SCAN DFPT Γ-point phonons with their ground state, 3 runs (20 atoms, 48 k-points): 25 s each on 16 vCPUs (AMD EPYC), summing to 75 s.", "Together these used 51 vCPU-minutes."]}}